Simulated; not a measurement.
{"case": "P in place of Si at the interface of C49-TiSi₂(021) on Si(110)", "method": "The results below are calculated by density functional theory, and not measured. Each follows the name of its functional. The learned potential PET-MAD relaxed 305 starting structures. From its lowest and displacements of the best, r²SCAN in our DFT code (PAW, 500 eV, Gaussian smearing of 0.1 eV) relaxed 26 to 0.02 eV/Å on a shifted 3×3 k-mesh, and gave the listed sites' values on 5×5. The slab has a dipole correction. Its two ends are held, at the distance that PET-MAD's relaxation or else the clean cell gave, unless r²SCAN's stress across it was over 0.3 GPa and so reset that. HSE06, also in our DFT code, ran on the whole cell at r²SCAN's structures. Its value is its difference from r²SCAN on 3×3, added to r²SCAN's. Taking that on 2×2 instead moves the energies and shifts that are given by up to 0.01 eV. For 5 of HSE06's sites our DFT code warned that a state with a gap or unpaired electrons might lie lower, which wasn't pursued. Band edges are the bulk crystal's in the same functional, placed in the cell by the potential at its atoms. For the lower density, only each region's lowest site, and any undistorted rival of a distorted one, were relaxed again by r²SCAN in a wider cell, with spin where they had it and values on 2×3. The meshes leave a change of under about 0.03 eV between the densities unresolved. A site has spin only where a moment is given. Nothing has spin–orbit coupling.", "check_against_measurements": "This method failed its check against measurements: r²SCAN missed 14 segregation and partition energies at silicides and germanides by 0.46 eV (root mean square), against 0.28 eV for guessing zero, though nearly all of those rest on one study each and about half weren't at equilibrium. Its shifts at the lowest site missed 22 measured changes in the effective barrier, mostly at unknown densities of dopant, by 0.26 eV, against 0.29 eV for guessing no change, and had the right sign for only 11 of the 15 that were 0.1 eV or more. No measurement tested the segregation energy from the semiconductor's interior, which site is lowest, the barriers themselves, or any value in HSE06 or at the lower density.", "numerical_checks": "In 24 cases at contacts, r²SCAN single points in VASP came within 0.08 eV of our DFT code's for one segregation energy each and any shift, and a finer k-mesh moved those by up to 0.04 eV. A longer search found no lower site for that energy but for a form of Se in Si that only a dense sheet can take. A slab thinner by a fifth moved four dopants' energies at one contact by up to 0.07 eV from the semiconductor's interior and 0.13 eV from the metal's.", "limits": "This is one ordered interface at 0 K, with one dopant atom in each cell. It has no steps, dislocations, vacancies, clusters or second phases, which can dominate a real sample, and nothing tests whether so much of the dopant would dissolve.", "interface": "Calculated figures here are r²SCAN's, unless another method is named. C49-TiSi₂ (space group Cmcm, with a = 3.53, b = 13.52 and c = 3.57 Å before straining) is laid with its (021) face on Si(110), and its [−1 0 0] direction along the semiconductor's [0 0 1]. The semiconductor has r²SCAN's own lattice, and the contact is strained to fit it, by +2.9% along that direction and +0.8% across it. That leaves it under a mean tension of 3.5 GPa, which a relaxed film lacks. That stress lowers a dopant's energy inside the contact by about 0.11 eV for each 5 Å³ that it adds, and does the opposite for one that shrinks the crystal. This orientation was picked because it fits a small cell, and needn't be the one in which a real film grows. The Si ends in a plane of 8 Si. The next plane has 1 Si, and the one over it 3 Si. The bonds from the semiconductor to the contact, up to 1.2 times the sum of the covalent radii, are 12 Si–Ti of 2.58 to 3.14 Å and 5 Si–Si of 2.30 to 2.45 Å. The slab has 29 Å of the semiconductor under 16 Å of the contact. The contact's far face is held on the strained crystal's sites, and is bare. Hydrogen closes every bond of the semiconductor's far face. The learned potential PET-MAD searched over where each crystal ends and how the two lie, with single atoms of Ti and Si added or removed, and r²SCAN relaxed 10 of its lowest structures. The lowest of those was taken. Short anneals with that potential then found no lower arrangement of the same atoms. The search may have missed a lower structure, and kept only abrupt ones, so any mixing or further reaction of the two crystals is left out. The structure wasn't compared with a measured one.", "definitions": "The segregation energy is that of the cell with P on the lowest site found at the interface, less that with it on the lowest found in one side's interior, both in place of Si. It is negative where the dopant prefers the interface, which reaches from about 4.9 Å under the boundary to 3.2 Å over it. The boundary is the height at which Si, below, meets C49-TiSi₂. The energies in sites count from that lowest site at the interface. Every cell is neutral and has one dopant, so in an interior too the dopants form a sheet. Its carriers can pass to the other side, 1 to 2 nm away, so that reference isn't a bulk crystal's at a set Fermi level. The shift is the doped cell's barrier for electrons less the clean cell's, from the electrostatic potential at the deep atoms of each side, so that it includes any band bending in the first 1 to 2 nm. The barrier for holes changes by as much the other way. A barrier lies between the Fermi level and a band edge of bulk Si, and is negative where the Fermi level is in that band. P was also tried in place of Ti or as an interstitial, with DFT only where the potential put that near the lowest. Sites that replace different atoms are compared at the chemical potentials that the crystals Si and TiSi₂ set.", "warnings": ["In r²SCAN the fit leaves C49-TiSi₂ under a mean tension of 3.5 GPa, which can move a misfitting dopant's energy there by tenths of an eV from a relaxed film's.", "Some of these results are doubtful; see the notes after them."], "dopant_density_in_1e14_per_cm2": 1.19, "segregation_energy_eV": {"from the interior of Si": {"r2SCAN": -1.13, "HSE06": -1.16}, "from the interior of C49-TiSi₂": {"r2SCAN": -0.61, "HSE06": -0.57}}, "electron_barrier_shift_eV": {"r2SCAN": 0.01, "HSE06": 0.02}, "lowest_site_at_the_interface": {"relaxed_in": "r2SCAN", "place": "the fourth atomic layer of C49-TiSi₂", "sort": "in place of Si", "height_over_the_boundary_A": 2.5, "neighbours": "1 Si at 2.34 Å and 6 Ti at 2.50 to 2.73 Å", "replaces_atom": 155}, "partition_energy_eV": {"inside C49-TiSi₂ less inside Si": {"r2SCAN": -0.52, "HSE06": -0.59}}, "barriers_eV": {"r2SCAN": {"clean": {"for electrons": 0.41, "for holes": 0.37}, "doped": {"for electrons": 0.42, "for holes": 0.36}}, "HSE06": {"clean": {"for electrons": 0.56, "for holes": 0.59}, "doped": {"for electrons": 0.58, "for holes": 0.57}}}, "at_a_lower_density_in_r2SCAN": {"dopant_density_in_1e14_per_cm2": 0.6, "segregation_energy_eV": {"from the interior of Si": -1.12, "from the interior of C49-TiSi₂": -0.61}, "electron_barrier_shift_eV": 0.01, "neighbours_at_the_interface": "1 Si at 2.33 Å and 6 Ti at 2.49 to 2.73 Å"}, "sites": [{"relaxed_in": "r2SCAN", "place": "the interior of Si", "sort": "in place of Si", "height_over_the_boundary_A": -16.2, "neighbours": "4 Si at 2.34 to 2.35 Å", "replaces_atom": 59, "counts_as_the_interface": false, "energy_eV": {"r2SCAN": 1.13, "HSE06": 1.16}, "raises_the_upper_ends_levels_against_the_lowers_by_eV": {"r2SCAN": 0.48}}, {"relaxed_in": "r2SCAN", "place": "the fifth atomic layer of Si", "sort": "in place of Si", "height_over_the_boundary_A": -8.5, "neighbours": "4 Si at 2.33 to 2.35 Å", "replaces_atom": 95, "counts_as_the_interface": false, "energy_eV": {"r2SCAN": 0.99}, "raises_the_upper_ends_levels_against_the_lowers_by_eV": {"r2SCAN": 0.41}}, {"relaxed_in": "r2SCAN", "place": "the third atomic layer of Si", "sort": "in place of Si", "height_over_the_boundary_A": -4.7, "neighbours": "4 Si at 2.32 to 2.35 Å", "replaces_atom": 120, "counts_as_the_interface": true, "energy_eV": {"r2SCAN": 0.74, "HSE06": 0.68}, "electron_barrier_shift_eV": {"r2SCAN": -0.41, "HSE06": -0.55}}, {"relaxed_in": "r2SCAN", "place": "the first atomic layer of Si", "sort": "in place of Si", "height_over_the_boundary_A": -0.7, "neighbours": "3 Si at 2.31 to 2.38 Å and 1 Ti at 2.57 Å", "replaces_atom": 138, "counts_as_the_interface": true, "energy_eV": {"r2SCAN": 0.19}, "electron_barrier_shift_eV": {"r2SCAN": -0.12}}, {"relaxed_in": "r2SCAN", "place": "the first atomic layer of Si", "sort": "in place of Si", "height_over_the_boundary_A": -0.7, "neighbours": "3 Si at 2.29 to 2.36 Å and 2 Ti at 2.98 to 3.21 Å", "replaces_atom": 117, "counts_as_the_interface": true, "energy_eV": {"r2SCAN": 0.15}, "electron_barrier_shift_eV": {"r2SCAN": -0.13}}, {"relaxed_in": "r2SCAN", "place": "the fourth atomic layer of C49-TiSi₂", "sort": "in place of Si", "height_over_the_boundary_A": 2.4, "neighbours": "1 Si at 2.36 Å and 6 Ti at 2.55 to 2.80 Å", "replaces_atom": 167, "counts_as_the_interface": true, "energy_eV": {"r2SCAN": 0.09, "HSE06": 0.08}, "electron_barrier_shift_eV": {"r2SCAN": 0.01, "HSE06": 0.02}}, {"relaxed_in": "r2SCAN", "place": "the fourth atomic layer of C49-TiSi₂", "sort": "in place of Si", "height_over_the_boundary_A": 2.5, "neighbours": "1 Si at 2.34 Å and 6 Ti at 2.50 to 2.73 Å", "replaces_atom": 155, "counts_as_the_interface": true, "energy_eV": {"r2SCAN": 0.0, "HSE06": 0.0}, "electron_barrier_shift_eV": {"r2SCAN": 0.01, "HSE06": 0.02}}, {"relaxed_in": "r2SCAN", "place": "the interior of C49-TiSi₂", "sort": "in place of Si", "height_over_the_boundary_A": 9.9, "neighbours": "2 Si at 2.37 Å and 6 Ti at 2.58 to 2.74 Å", "replaces_atom": 201, "counts_as_the_interface": false, "energy_eV": {"r2SCAN": 0.61, "HSE06": 0.57}}], "change_in_an_electrons_potential_energy": {"about": "In r²SCAN, with the dopant on that lowest site: the median over the other atoms in slices of 4 Å, against the deep atoms of Si.", "height_over_the_boundary_A": [-30, -27, -22, -17, -13, -9, -6, -2, 2, 6, 10, 14, 16], "eV": [0.0, 0.0, 0.0, 0.0, 0.0, 0.0, 0.0, 0.01, -0.03, -0.01, -0.01, -0.01, -0.01]}, "structures": {"about": "Cartesian positions in Å, both relaxed in r²SCAN. The doped one has the lowest site at the interface, and began from PET-MAD's relaxed structure. Atoms count from 1.", "cell": [[7.6993, 5.4442, 0.0], [-7.6993, 5.4442, 0.0], [0.0, 0.0, 60.3723]], "boundary_z": 37.36, "held_atoms": [1, 2, 3, 4, 13, 14, 15, 16, 25, 26, 27, 28, 37, 38, 39, 40, 49, 50, 51, 52, 53, 54, 55, 56, 190, 191, 193, 194, 208, 209, 211, 212, 226, 227, 229, 230], "clean": ["Si -1.937 8.172 7.717", "Si -3.861 4.068 7.717", "Si 7.688 5.440 9.626", "Si -1.936 6.799 9.626", "Si 1.914 2.717 11.548", "Si -0.011 9.523 11.548", "Si 3.839 5.439 13.472", "Si 1.914 1.356 13.472", "Si -1.936 2.718 15.397", "Si 3.839 4.078 15.397", "Si -0.010 5.439 17.322", "Si 5.764 6.801 17.322", "Si 1.913 2.728 7.717", "Si -0.012 9.512 7.717", "Si 3.838 5.440 9.626", "Si 1.913 1.355 9.626", "Si -1.936 2.718 11.548", "Si 3.838 4.078 11.548", "Si -0.011 5.439 13.473", "Si 5.763 6.801 13.472", "Si 1.914 8.162 15.396", "Si -0.011 4.079 15.397", "Si -3.860 5.440 17.321", "Si 1.914 6.800 17.321", "Si 1.913 8.172 7.717", "Si -0.012 4.067 7.717", "Si -3.861 5.440 9.626", "Si 1.913 6.799 9.626", "Si -1.936 8.162 11.548", "Si -3.861 4.078 11.548", "Si 7.688 5.439 13.471", "Si -1.936 6.801 13.472", "Si 1.914 2.718 15.397", "Si -0.011 9.523 15.396", "Si 3.839 5.439 17.322", "Si 1.914 1.357 17.322", "Si -1.937 2.728 7.717", "Si 3.838 4.068 7.717", "Si -0.011 5.440 9.626", "Si 5.763 6.800 9.626", "Si 1.914 8.162 11.548", "Si -0.011 4.078 11.548", "Si -3.861 5.439 13.472", "Si 1.914 6.801 13.472", "Si -1.935 8.162 15.397", "Si -3.860 4.079 15.397", "Si 7.689 5.440 17.320", "Si -1.935 6.801 17.322", "H -1.936 7.305 6.500", "H -3.862 4.935 6.500", "H 1.913 1.861 6.501", "H -0.012 10.379 6.500", "H 1.913 7.305 6.500", "H -0.012 4.935 6.501", "H -1.936 1.861 6.501", "H 3.838 4.935 6.501", "Si 1.914 8.162 19.245", "Si -0.010 4.079 19.248", "Si -3.860 5.440 21.171", "Si 1.915 6.800 21.169", "Si -1.934 8.161 23.096", "Si -3.860 4.079 23.096", "Si 7.689 5.441 25.011", "Si -1.935 6.800 25.022", "Si 1.916 2.719 26.953", "Si -0.009 9.522 26.929", "Si 3.842 5.436 28.877", "Si 1.915 1.363 28.883", "Si -1.944 2.722 30.797", "Si 3.851 4.063 30.800", "Si -1.935 8.162 19.246", "Si -3.860 4.079 19.246", "Si 7.689 5.440 21.167", "Si -1.935 6.800 21.171", "Si 1.915 2.718 23.099", "Si -0.010 9.523 23.089", "Si 3.841 5.439 25.023", "Si 1.915 1.358 25.025", "Si -1.938 2.720 26.947", "Si 3.841 4.078 26.949", "Si -0.011 5.435 28.881", "Si 5.762 6.803 28.871", "Si 1.909 8.163 30.771", "Si -0.017 4.080 30.818", "Si -1.935 2.718 19.246", "Si 3.840 4.079 19.247", "Si -0.010 5.439 21.173", "Si 5.764 6.801 21.171", "Si 1.915 8.162 23.092", "Si -0.010 4.079 23.099", "Si -3.861 5.440 25.021", "Si 1.915 6.799 25.016", "Si -1.934 8.160 26.947", "Si -3.862 4.082 26.947", "Si 7.690 5.448 28.841", "Si -1.933 6.797 28.873", "Si 1.913 2.721 30.821", "Si -0.007 9.532 30.751", "Si 1.915 2.718 19.247", "Si -0.010 9.523 19.244", "Si 3.840 5.439 21.172", "Si 1.915 1.357 21.173", "Si -1.935 2.718 23.096", "Si 3.840 4.078 23.097", "Si -0.010 5.439 25.026", "Si 5.764 6.802 25.021", "Si 1.916 8.160 26.937", "Si -0.010 4.077 26.953", "Si -3.863 5.441 28.875", "Si 1.915 6.795 28.858", "Si -1.920 8.156 30.798", "Si -3.868 4.080 30.800", "Si -0.016 5.416 32.767", "Si -1.931 1.365 32.726", "Si 1.970 8.216 34.485", "Si 0.027 4.072 34.738", "Si -3.828 5.177 36.768", "Si 1.849 7.325 36.621", "Si -3.853 5.446 32.722", "Si 1.914 6.763 32.666", "Si -2.017 8.195 34.639", "Si -3.829 4.114 34.658", "Si 0.054 10.661 36.359", "Si -2.172 6.932 36.632", "Si -0.839 9.582 38.281", "Si 3.836 5.439 32.712", "Si 1.926 1.373 32.760", "Si -1.928 2.738 34.653", "Si 3.776 4.157 34.702", "Si 0.058 5.795 36.368", "Si -1.783 1.261 36.507", "Si -0.927 5.861 38.452", "Si -0.009 0.020 32.652", "Si -1.951 6.802 32.733", "Si 1.923 2.638 34.775", "Si -0.028 9.418 34.446", "Si 3.695 5.748 36.577", "Si -5.761 6.617 36.711", "Si -0.884 2.389 38.343", "Si 3.460 3.811 37.837", "Ti -5.907 4.203 38.712", "Ti -2.708 4.162 39.197", "Si 3.177 4.163 40.140", "Si -0.045 4.115 39.810", "Ti -4.298 4.145 41.910", "Ti -1.010 4.147 42.243", "Si 5.409 4.145 40.952", "Si 4.766 4.153 43.231", "Si 1.624 4.154 42.867", "Si 0.838 9.595 41.258", "Si -0.685 9.585 44.054", "Si -5.241 4.147 44.416", "Ti 1.734 5.842 38.792", "Ti 5.031 5.885 39.145", "Si -4.489 6.006 39.908", "Si -0.051 0.528 39.714", "Ti 3.397 5.990 41.942", "Ti 6.713 5.953 42.242", "Si -2.392 5.982 40.961", "Si -2.950 5.960 43.251", "Si -6.068 5.946 42.853", "Si 0.809 5.967 41.312", "Si -0.700 5.972 44.057", "Si 2.452 5.966 44.427", "Ti 1.697 2.385 38.980", "Ti -2.565 7.814 39.154", "Si 3.210 7.746 39.802", "Si 0.053 7.771 39.653", "Ti -4.312 7.763 41.951", "Ti -0.957 7.783 42.200", "Si -2.394 2.307 40.921", "Si -2.949 2.338 43.232", "Si 1.637 7.789 42.833", "Si 0.769 2.312 41.362", "Si -0.705 2.331 44.064", "Si 2.441 2.332 44.429", "Ti -2.641 4.148 45.071", "Ti 0.670 4.152 45.345", "Si -1.275 9.592 46.350", "Si 3.281 4.152 45.997", "Ti -0.986 4.150 48.174", "Ti 2.315 4.150 48.453", "Si 0.960 9.592 47.187", "Si 0.353 9.594 49.489", "Si 4.948 4.151 49.139", "Si -3.594 4.150 47.578", "Ti 0.708 4.150 51.285", "Ti 3.945 4.150 51.566", "Si -5.113 4.150 50.340", "Si -5.576 4.150 52.676", "Si -1.013 9.594 52.303", "Si -1.942 4.149 50.745", "Si -3.331 4.150 53.500", "Si -0.195 4.150 53.872", "Ti 5.056 5.967 45.069", "Ti 0.673 0.514 45.343", "Si -1.281 5.969 46.355", "Si -4.418 5.962 45.999", "Ti 6.713 5.965 48.174", "Ti -5.383 5.964 48.455", "Si 0.956 5.967 47.187", "Si 0.351 5.966 49.490", "Si -2.754 5.965 49.140", "Si 4.107 5.963 47.577", "Ti 0.708 0.521 51.285", "Ti -3.752 5.963 51.568", "Si 2.586 5.966 50.338", "Si 2.124 5.965 52.676", "Si -1.013 5.965 52.303", "Si 5.756 5.965 50.746", "Si 4.368 5.965 53.500", "Si -0.195 0.521 53.872", "Ti -2.647 7.779 45.061", "Ti 0.677 7.780 45.339", "Si -1.287 2.333 46.361", "Si 3.283 7.781 45.998", "Ti -0.986 7.781 48.173", "Ti 2.317 7.780 48.454", "Si 0.953 2.332 47.187", "Si 0.351 2.336 49.490", "Si -2.751 2.336 49.141", "Si -3.595 7.779 47.579", "Ti 0.707 7.780 51.285", "Ti 3.947 7.779 51.566", "Si 2.587 2.335 50.339", "Si 2.124 2.336 52.676", "Si -1.013 2.336 52.303", "Si -1.943 7.779 50.749", "Si -3.331 7.780 53.500", "Si -0.195 7.780 53.872"], "doped": ["Si -1.937 8.172 7.722", "Si -3.861 4.068 7.722", "Si 7.688 5.440 9.630", "Si -1.936 6.799 9.630", "Si 1.915 2.715 11.554", "Si -0.010 9.520 11.551", "Si 3.841 5.434 13.477", "Si 1.916 1.351 13.476", "Si -1.933 2.709 15.401", "Si 3.842 4.070 15.400", "Si -0.007 5.428 17.326", "Si 5.768 6.789 17.324", "Si 1.913 2.728 7.722", "Si -0.012 9.512 7.721", "Si 3.838 5.440 9.631", "Si 1.913 1.355 9.631", "Si -1.935 2.715 11.553", "Si 3.840 4.075 11.552", "Si -0.009 5.434 13.477", "Si 5.765 6.795 13.476", "Si 1.917 8.153 15.400", "Si -0.008 4.070 15.400", "Si -3.857 5.428 17.325", "Si 1.918 6.789 17.323", "Si 1.913 8.172 7.721", "Si -0.012 4.067 7.722", "Si -3.861 5.440 9.630", "Si 1.913 6.799 9.630", "Si -1.935 8.159 11.553", "Si -3.860 4.076 11.551", "Si 7.690 5.434 13.476", "Si -1.934 6.795 13.476", "Si 1.917 2.709 15.401", "Si -0.008 9.514 15.399", "Si 3.843 5.428 17.325", "Si 1.918 1.345 17.325", "Si -1.937 2.728 7.722", "Si 3.838 4.068 7.722", "Si -0.011 5.440 9.631", "Si 5.763 6.800 9.631", "Si 1.915 8.159 11.552", "Si -0.010 4.076 11.552", "Si -3.859 5.434 13.476", "Si 1.916 6.795 13.475", "Si -1.933 8.153 15.401", "Si -3.858 4.070 15.400", "Si 7.692 5.429 17.324", "Si -1.932 6.789 17.324", "H -1.936 7.305 6.505", "H -3.862 4.935 6.505", "H 1.913 1.861 6.505", "H -0.012 10.379 6.504", "H 1.913 7.305 6.505", "H -0.012 4.935 6.505", "H -1.936 1.861 6.505", "H 3.838 4.935 6.505", "Si 1.919 8.148 19.248", "Si -0.006 4.064 19.250", "Si -3.854 5.423 21.174", "Si 1.920 6.783 21.171", "Si -1.928 8.142 23.099", "Si -3.854 4.059 23.098", "Si 7.697 5.419 25.014", "Si -1.927 6.778 25.023", "Si 1.925 2.694 26.956", "Si -0.001 9.497 26.931", "Si 3.852 5.408 28.878", "Si 1.924 1.336 28.886", "Si -1.933 2.692 30.799", "Si 3.861 4.032 30.799", "Si -1.930 8.148 19.250", "Si -3.856 4.065 19.249", "Si 7.695 5.423 21.170", "Si -1.929 6.784 21.173", "Si 1.921 2.699 23.102", "Si -0.003 9.503 23.091", "Si 3.848 5.417 25.024", "Si 1.922 1.335 25.027", "Si -1.929 2.695 26.949", "Si 3.850 4.053 26.949", "Si -0.001 5.407 28.883", "Si 5.771 6.775 28.872", "Si 1.919 8.133 30.771", "Si -0.007 4.050 30.819", "Si -1.931 2.704 19.250", "Si 3.844 4.064 19.249", "Si -0.005 5.423 21.176", "Si 5.770 6.784 21.173", "Si 1.921 8.142 23.095", "Si -0.004 4.059 23.101", "Si -3.853 5.418 25.023", "Si 1.923 6.777 25.017", "Si -1.925 8.135 26.949", "Si -3.853 4.057 26.948", "Si 7.699 5.420 28.844", "Si -1.923 6.770 28.874", "Si 1.923 2.691 30.825", "Si 0.004 9.502 30.753", "Si 1.919 2.704 19.251", "Si -0.006 9.509 19.246", "Si 3.845 5.423 21.175", "Si 1.920 1.340 21.175", "Si -1.929 2.699 23.099", "Si 3.847 4.058 23.099", "Si -0.002 5.416 25.028", "Si 5.771 6.780 25.023", "Si 1.924 8.136 26.939", "Si -0.002 4.052 26.955", "Si -3.853 5.414 28.877", "Si 1.925 6.767 28.859", "Si -1.908 8.125 30.800", "Si -3.857 4.050 30.800", "Si -0.003 5.382 32.771", "Si -1.920 1.330 32.725", "Si 1.982 8.183 34.482", "Si 0.035 4.029 34.738", "Si -3.799 5.134 36.753", "Si 1.865 7.258 36.599", "Si -3.839 5.416 32.721", "Si 1.926 6.730 32.664", "Si -2.001 8.161 34.643", "Si -3.818 4.078 34.652", "Si 0.077 10.633 36.363", "Si -2.159 6.892 36.630", "Si -0.839 9.582 38.279", "Si 3.847 5.406 32.710", "Si 1.938 1.341 32.765", "Si -1.919 2.697 34.653", "Si 3.793 4.121 34.696", "Si 0.062 5.754 36.360", "Si -1.758 1.227 36.510", "Si -0.893 5.868 38.459", "Si 0.004 -0.013 32.657", "Si -1.936 6.771 32.735", "Si 1.938 2.605 34.781", "Si -0.011 9.386 34.453", "Si 3.718 5.702 36.570", "Si -5.730 6.583 36.718", "Si -0.885 2.388 38.335", "Si 3.451 3.782 37.844", "Ti -5.893 4.308 38.758", "Ti -2.690 4.199 39.233", "Si 3.177 4.158 40.145", "Si -0.025 4.099 39.811", "Ti -4.306 4.181 41.894", "Ti -0.997 4.143 42.255", "Si 5.414 4.139 40.943", "Si 4.764 4.151 43.224", "Si 1.631 4.155 42.867", "Si 0.824 9.611 41.275", "Si -0.691 9.588 44.060", "Si -5.240 4.151 44.416", "Ti 1.746 5.838 38.789", "Ti 5.032 5.894 39.150", "P -4.388 6.028 39.885", "Si -0.077 0.534 39.725", "Ti 3.397 5.998 41.936", "Ti 6.692 5.958 42.254", "Si -2.318 5.984 40.974", "Si -2.950 5.962 43.250", "Si -6.086 5.951 42.867", "Si 0.816 5.972 41.311", "Si -0.694 5.976 44.059", "Si 2.454 5.970 44.425", "Ti 1.734 2.316 39.019", "Ti -2.553 7.784 39.164", "Si 3.203 7.772 39.773", "Si 0.083 7.793 39.646", "Ti -4.320 7.739 41.937", "Ti -0.946 7.794 42.208", "Si -2.403 2.323 40.919", "Si -2.953 2.349 43.228", "Si 1.643 7.796 42.832", "Si 0.755 2.310 41.381", "Si -0.708 2.335 44.071", "Si 2.441 2.335 44.430", "Ti -2.643 4.150 45.069", "Ti 0.672 4.154 45.344", "Si -1.280 9.595 46.353", "Si 3.282 4.155 45.997", "Ti -0.986 4.151 48.174", "Ti 2.315 4.151 48.453", "Si 0.958 9.593 47.187", "Si 0.353 9.595 49.489", "Si 4.947 4.151 49.140", "Si -3.594 4.151 47.578", "Ti 0.708 4.152 51.285", "Ti 3.944 4.150 51.566", "Si -5.113 4.151 50.340", "Si -5.576 4.150 52.676", "Si -1.013 9.594 52.304", "Si -1.942 4.150 50.747", "Si -3.331 4.150 53.500", "Si -0.195 4.150 53.872", "Ti 5.053 5.971 45.067", "Ti 0.672 0.516 45.345", "Si -1.281 5.971 46.355", "Si -4.418 5.964 46.000", "Ti 6.713 5.967 48.175", "Ti -5.384 5.965 48.454", "Si 0.957 5.970 47.187", "Si 0.351 5.967 49.489", "Si -2.754 5.966 49.140", "Si 4.107 5.966 47.576", "Ti 0.707 0.521 51.285", "Ti -3.753 5.964 51.569", "Si 2.586 5.967 50.339", "Si 2.124 5.965 52.676", "Si -1.013 5.965 52.304", "Si 5.756 5.966 50.748", "Si 4.368 5.965 53.500", "Si -0.195 0.521 53.872", "Ti -2.649 7.781 45.059", "Ti 0.680 7.784 45.339", "Si -1.291 2.336 46.364", "Si 3.284 7.782 45.999", "Ti -0.986 7.781 48.173", "Ti 2.318 7.782 48.454", "Si 0.951 2.334 47.188", "Si 0.350 2.337 49.491", "Si -2.752 2.337 49.143", "Si -3.595 7.781 47.579", "Ti 0.707 7.780 51.284", "Ti 3.947 7.779 51.567", "Si 2.587 2.335 50.339", "Si 2.124 2.336 52.676", "Si -1.013 2.336 52.304", "Si -1.943 7.779 50.750", "Si -3.331 7.780 53.500", "Si -0.195 7.780 53.872"]}, "notes_on_the_results": {"warnings": ["On some of the other sites r²SCAN's Fermi level reaches a band edge, which limits their shifts.", "In r²SCAN a site about halfway to the interior of Si differs from the like site there by −0.15 eV, so that reference depends on its depth or its neighbours."]}, "run_times": ["r²SCAN relaxation in our DFT code, 27 runs (230 to 231 atoms): 370 to 1,133 s each on 16 vCPUs (AMD EPYC).", "search of the dopant's sites with the learned potential PET-MAD (230 atoms): 1,281 s on 16 vCPUs (AMD EPYC).", "r²SCAN single point in our DFT code, 21 runs (2 to 230 atoms): 3 to 922 s each on 16 vCPUs (AMD EPYC).", "r²SCAN single point in our DFT code, 8 runs (230 to 460 atoms): 309 to 1,014 s each on 32 vCPUs (AMD EPYC).", "run in our DFT code that needed a larger machine (230 atoms): 1,055 s on 16 vCPUs (AMD EPYC).", "HSE06 single point in our DFT code, 6 runs (230 atoms): 522 to 747 s each on 60 vCPUs (AMD EPYC, Intel Xeon).", "HSE06 single point in our DFT code, 6 runs (230 atoms): 207 to 268 s each on 32 vCPUs (AMD EPYC).", "r²SCAN relaxation in our DFT code, 4 runs (460 atoms): 518 to 859 s each on 32 vCPUs (AMD EPYC).", "r²SCAN band edges of a bulk crystal in our DFT code, 2 runs (2 atoms): 5 s each on 16 vCPUs (AMD EPYC).", "HSE06 band edges of a bulk crystal in our DFT code (2 atoms): 7 s on 16 vCPUs (AMD EPYC)."]}